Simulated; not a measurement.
{"formula": "CuAuSeS3", "space_group": "P2_1/m", "property": "surface energy and band edges", "of": {"face": "(1 0 -1)", "termination": "Se, with 2 S at 1.04 Å beneath it as cut"}, "method": {"name": "r²SCAN on a slab, with HSE06 for the band edges that are marked so", "program": "dft", "known_error": "In our tests on ten faces, ionisation energies were on average 0.4 eV off in HSE06 and 0.8 in r²SCAN, and up to 1.1 and 1.7 too low (MgO), and seven faces' affinities 0.3 and 0.4 eV off on average, and up to 0.9 and 1.2; the surface energy is untested."}, "notes": ["The cut breaks 3.4 Cu–Se (2.44 Å) bonds per nm², besides 6.7 Au–Se (3.44 Å) contacts, for the two new faces together.", "The slab is bare and stoichiometric. A learned potential (PET-OMat) chose its cut and starting positions, from which r²SCAN relaxed it, with its middle held. A reconstruction may have been missed.", "The values leave out spin–orbit coupling.", "The remaining notes are on the crystal's structure and ground state.", "r²SCAN puts Cu's and Ag's filled d levels too high, so such a compound's gap is typically 0.6 to 1.1 eV too narrow, and can close."], "values": {"surface_energy_J_per_m2": 0.19, "ionisation_energy_eV": 5.58, "electron_affinity_eV": 5.06, "ionisation_energy_hse06_eV": 6.0, "electron_affinity_hse06_eV": 4.95, "gap_at_face_eV": 0.52, "tensile_surface_stress_averaged_over_directions_N_per_m": -0.1, "outer_atoms_move_out_from_slab_middle_A": {"Se": 0.01}}, "structure": {"cell": {"a": 4.621, "b": 6.937, "c": 7.746, "beta": 96.67}, "sites": [["Cu", "2e", 0.4333, 0.25, 0.3497], ["Au", "2a", 0, 0, 0], ["Se", "2e", 0.6463, 0.25, 0.0762], ["S", "2e", 0.5919, 0.25, 0.6392], ["S", "4f", 0.1271, 0.5137, 0.3071]], "relaxed_in": "r²SCAN", "starting_structure": "a calculated one from the Open Quantum Materials Database", "slab": {"atoms": 60, "thickness_A": 20.8, "surface_cell": {"a": 6.94, "b": 8.55, "gamma": 90.0}}}, "ground_state": {"method": "r²SCAN", "program": "dft", "energy_above_hull_meV_per_atom": 47, "magnetic_order": "none"}, "run_times": {"this_property": ["The learned potential PET-OMat, first guess at the structure, which DFT may not use (12 atoms): 9 s on 4 vCPUs (Intel Xeon).", "The learned potential PET-OMat, screening and relaxations of candidate slabs, 3 runs (at most 128 atoms): from 39 s (1 face) to 11 min (15 faces) on 16 vCPUs, summing to 14 min.", "r²SCAN relaxation in a fixed cell, 6 runs (cell with vacuum): from 23 s (36 atoms, 12 k-points, 7 steps) to 69 s (72 atoms, 8 k-points, 7 steps) on 16 vCPUs, summing to 3.9 min.", "r²SCAN single point, 7 runs (cell with vacuum): from 13 s (24 atoms, 35 k-points) to 52 s (60 atoms, 20 k-points) on 16 vCPUs, summing to 3.2 min.", "r²SCAN single point, 5 runs: from 21 s (12 atoms, 175 k-points) to 41 s (36 atoms, 6 k-points, cell with vacuum) on 4 vCPUs (Intel Xeon), summing to 2.3 min.", "r²SCAN single point with band energies, 3 runs (cell with vacuum): from 52 s (36 atoms, 35 k-points, bands at 22 k-points) to 81 s (72 atoms, 15 k-points, bands at 14 k-points) on 16 vCPUs, summing to 3.3 min.", "r²SCAN single point with band energies, 2 runs (12 atoms, bands at 1 k-point): 17 s (84 k-points) and 22 s (72 k-points) on 4 vCPUs (Intel Xeon).", "HSE06 single point with band energies (12 atoms, 72 k-points, bands at 5 k-points): 31 s on 16 vCPUs (AMD EPYC).", "HSE06 single point, 3 runs (cell with vacuum): from 46 s (24 atoms, 12 k-points) to 4.8 min (48 atoms, 6 k-points) on 16 vCPUs, summing to 8.6 min.", "Together these used 9.0 vCPU-hours.", "These runs were for 3 cuts of its faces together."]}}